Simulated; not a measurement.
{"formula": "Rb2Cu2US4", "space_group": "C2/m", "property": "effective masses", "method": {"name": "r²SCAN without spin–orbit coupling or phonons, as the bare bands' conductivity masses, averaged over each edge's carriers at 300 K", "program": "The DFT code and BoltzTraP2 26.3.1"}, "notes": ["A carrier's mass is the harmonic mean over directions.", "The distance to the next band is the least at one k-point, among the states within 0.1 eV of the edge.", "The moments are held in their order, which a real crystal may have lost at 300 K. Another order, even of nearly the same energy, can halve or double a heavy mass.", "Values are capped at 50 mₑ. A heavier mass is only rough, and the interpolation's noise can make it far too light.", "In reality an actinide's 5f bands are much changed by spin–orbit coupling and by correlation, which are left out, so the figures for any edge that is made of them are only a rough guide.", "The remaining notes are on the crystal's structure and ground state.", "A partly filled 5f shell has several states in r²SCAN, and a calculation can end in one that is up to 0.1 eV per atom above the lowest, with another gap and another ranking of the magnetic orders.", "The ground state's moments on uranium are the spins alone, without the orbital moments that spin–orbit coupling brings. The real moments on uranium, and their order, may be quite different, or they may vanish.", "r²SCAN puts the filled 5f levels of uranium too high and the empty ones too low, so the real gap may be much wider than r²SCAN's.", "r²SCAN can choose the wrong magnetic order, or give one to a crystal that really has none."], "caution": "Some of these results are doubtful; see the notes after them.", "structure": {"cell": {"a": 14.443, "b": 3.999, "c": 7.809, "beta": 109.32}, "sites": [["Rb", "4i", 0.1369, 0, 0.5617], ["Cu", "4i", 0.3198, 0, 0.0162], ["U", "2a", 0, 0, 0], ["S", "4i", 0.1973, 0, 0.16], ["S", "4i", 0.4774, 0, 0.2249]], "relaxed_in": "r²SCAN", "starting_structure": "a calculated one from the Alexandria database"}, "values": {"electron_mass_mₑ": 14, "electron_masses_by_direction_mₑ": {"along b": 5.3, "at 5° from a": "over 50", "at 5° from the normal to the ab plane": "over 50"}, "electron_density_of_states_mass_mₑ": 9.8, "effective_density_of_conduction_states_at_300_K_per_cm3": 7.7e+20, "distance_to_the_next_conduction_band_of_its_spin_eV": 0.15, "hole_mass_mₑ": 2.0, "hole_masses_by_direction_mₑ": {"along b": 0.68, "at 27° from [101]": "over 50", "at 8° from [10−1]": "over 50"}, "hole_density_of_states_mass_mₑ": 5.2, "effective_density_of_valence_states_at_300_K_per_cm3": 3e+20, "distance_to_the_next_valence_band_of_its_spin_eV": 0.39}, "ground_state": {"method": "r²SCAN", "program": "dft", "energy_above_hull_meV_per_atom": 0, "magnetic_order": "antiferromagnetic", "kind_of_order_is_decided_in_this_method": false}, "notes_on_the_results": {"notes": ["Electrons: 5.33 mₑ along b, 61 at 5° from a and 200 at 5° from the normal to the ab plane, with a harmonic mean of 14.3. Their density-of-states mass, with all bands and valleys, is 9.81 mₑ. At the edge's own wavevector, the next band of its spin lies 0.21 eV higher. Among the states within 0.1 eV of the edge, that vertical distance falls to about 0.15 eV.", "Holes: 0.68 mₑ along b, 490 at 27° from [101] and 1900 at 8° from [10−1], with a harmonic mean of 2.03. Their density-of-states mass, with all bands and valleys, is 5.19 mₑ. At the edge's own wavevector, the next band of its spin lies 0.51 eV lower. Among the states within 0.1 eV of the edge, that vertical distance falls to about 0.39 eV.", "HSE06 puts a band edge in another valley, so the masses may differ from these.", "The gap of these bands, 0.59 eV, is well under HSE06's, 2.16, so their edges may be other states than the real ones, or have other shapes.", "The magnetic cell is twice as large as the crystal's primitive cell. That folds the bands, so the next band can be the same one, brought from another wavevector.", "The remaining notes are on the crystal's structure and ground state.", "The magnetic order is undecided, since the lowest states are too close to rank with confidence.", "The gap depends on the order: in r²SCAN and on the same k-points, another state, with a net moment of 2.0 μB per formula unit, has a gap that is 0.12 eV narrower."], "on_the_method": {"known_error": "We have no test on magnets or on bands as narrow as its electrons', whose masses depend strongly on the functional, and whose real carriers often hop as small polarons."}}, "run_times": {"this_property": ["r²SCAN single point with band energies, 6 runs (18 atoms, 120 k-points, spin-polarised): from 41 s (bands at 2 k-points) to 2.8 min (bands at 320 k-points) on 16 vCPUs (Intel Xeon), summing to 9.3 min.", "BoltzTraP2, band interpolation and Boltzmann transport (18 atoms, 10 bands, 414 irreducible k-points): 5 s on 4 vCPUs (AMD EPYC).", "Together these used 2.5 vCPU-hours."]}}